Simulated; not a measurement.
{"formula": "Ga2S3", "space_group": "Imm2", "property": "point defect", "of": {"defect": "Ga on S's site", "site": ["S", "4d", 0, 0.3337, 0.236]}, "method": {"name": "r²SCAN supercell at one k-point, searched from several starting structures in PBEsol, corrected for its size, and set against HSE06's band edges", "program": "VASP 6.6.1, with our DFT code for the band edges and the permittivity, and pydefect 0.10.1 for the correction"}, "notes": ["The remaining notes are on the crystal's structure and ground state.", "The gap in r²SCAN is typically 20 to 30% too narrow, by our tests."], "caution": "Some of these results are doubtful; see the notes after them.", "structure": {"cell": {"a": 3.677, "b": 11.139, "c": 5.365}, "sites": [["Ga", "4d", 0, 0.1592, 0], ["S", "2a", 0, 0, 0.2434], ["S", "4d", 0, 0.3337, 0.236]], "relaxed_in": "r²SCAN", "starting_structure": "a calculated one from the Alexandria database"}, "values": {"host_band_gap_eV": 2.58, "stable_charges": [1, -1, -2], "further_charges_may_be_stable": true, "transition_levels": [{"charges": "+1/-1", "above_valence_band_eV": 1.03, "below_conduction_band_eV": 1.55}, {"charges": "-1/-2", "above_valence_band_eV": 2.52, "below_conduction_band_eV": 0.06}], "formation_energy_with_fermi_level_at_valence_band_top_eV": {"+1": 1.86, "0": 3.26, "-1": 3.93, "-2": 6.45, "-3": 9.32}, "formation_energy_with_fermi_level_in_mid_gap_eV": 2.64, "growth_for_these_energies": {"favours_the_defect": "most", "chemical_potentials_from_elements_at_0_K_eV": {"Ga": -0.61, "S": -0.94}, "in_equilibrium_with": ["solid GaS from the Materials Project"]}, "opposite_growth": {"chemical_potentials_from_elements_at_0_K_eV": {"Ga": -2.02, "S": 0.0}, "in_equilibrium_with": ["elemental S"], "adds_to_formation_energy_eV": 2.35}, "unpaired_electrons": {"+1": 0, "-1": 0, "-2": 1}, "capture_of_a_carrier": {"charge_before": 0, "captures": "hole", "zero_phonon_line_eV": 1.4, "relaxation_energy_eV": 0.55, "mean_phonon_energy_meV": 24, "huang_rhys_factor": 22.6, "classical_barrier_to_nonradiative_capture_eV": 0.33, "emission_peak_if_radiative_eV": 0.85, "emission_width_at_300_K_eV": 0.41}}, "ground_state": {"method": "r²SCAN", "program": "our DFT code", "energy_above_hull_meV_per_atom": 0, "magnetic_order": "none"}, "notes_on_the_results": {"notes": ["Charges from +1 to −3 were calculated, in a supercell of 50 atoms whose images lie 11.1 Å apart. There, at one mean-value k-point, away from Γ, VASP relaxed 17 defect structures with PBEsol, and then, with r²SCAN, the best at each charge that the defect held. A relaxation stops, often at its first step in the second functional, once it is predicted to gain under 4 meV more in the first or 8 meV in the second, and that gain is counted. One that runs out of steps may have up to 50 meV left. The size correction (after Kumagai and Oba) uses a static permittivity of 7.8 to 11.1 by axis. Of two sites it is on the one that is lowest at a charge of −3, by 0.18 eV in PBEsol. Its other charges were started only there, and on another site its levels may differ.", "Aligned by the mean electrostatic potential, HSE06's valence-band top lies 0.43 eV below r²SCAN's, and its conduction-band bottom 0.20 eV above r²SCAN's, whose gap is 1.95 eV with the supercell's settings. Unless it is said below, a deep level stays put while those edges move, so its depth changes by that edge's shift.", "The level (+1/−1) takes more than one electron at once (negative U), and there the charge 0 lies 0.36 eV higher.", "At a charge of −2, with one unpaired electron and 45% of the atoms' spin on one Ga, it has 3 Ga at 2.37 Å, where S had 3 Ga at 2.32 Å, and lies 0.4 Å off the site. At a charge of −1, it has 3 Ga at 2.37 Å, where S had 3 Ga at 2.32 Å. At a charge of +1, it has 3 S at 2.38 to 2.79 Å and 1 Ga at 2.66 Å, where S had 3 Ga at 2.32 Å (of which 2 Ga are now 3.61 Å away), and lies 2.0 Å off the site.", "At a charge of −3 it or the atoms near it can rearrange, but the best such structure that was found misses being stable by 0.28 eV where it comes nearest: it has 3 Ga at 2.44 Å and 2 S at 2.92 Å, where S had 3 Ga at 2.32 Å, and lies 1.0 Å off the site.", "At a charge of 0 the defect can capture a hole from the valence-band top, which frees 1.40 eV. The atoms then move, by 5.1 amu^½ Å in mass-weighted distance, and give 0.55 eV to phonons, so the emission peaks at 0.85 eV. Of that relaxation, 0.12 eV is the correction for the cell's size, mostly for the ions' polarisation beyond it. The motion and its forces are only those within the cell. By the forces that set off that motion, the phonons' mean energy is 24 meV, and so the Huang–Rhys factor is 23. That makes the band 0.27 eV wide at half its height in the cold, and 0.41 eV at 300 K. The two states' parabolas cross 0.33 eV up, which is the classical barrier to capture without light. Any error in HSE06's gap passes into these energies. This capture is at the level (+1/0), 1.40 eV above the valence-band top and 1.19 eV below the conduction-band bottom. That isn't among the levels above, since the state at a charge of 0 misses being stable by 0.36 eV where it comes nearest. In that state, with one unpaired electron and 56% of the atoms' spin on two Ga, it has 3 S at 2.48 to 3.01 Å and 1 Ga at 2.63 Å, where S had 3 Ga at 2.32 Å (of which 2 Ga are now 3.13 to 3.28 Å away), and lies 1.6 Å off the site. Stiff modes rule the phonons' mean energy, so the Huang–Rhys factor is a lower bound. In our tests in GaN, this method's emission peaks were 0.15 to 0.9 eV too low.", "That near the conduction-band bottom, and at so high a charge, (−1/−2) may not lie in the gap at all, given the error of the correction for the cell's size.", "A separate search, for the crystal's doping limits, found this defect lower, with a formation energy at the valence-band top of 3.67 eV at a charge of −1, though perhaps on another site. So a stable charge or a level may be missing or wrong here.", "The size correction reaches 1.7 eV, so the energy at a charge of −3 is less sure. The level (−1/−2) lies inside r²SCAN's own conduction band, and would leave the gap if it moved with that edge to HSE06's. At a charge of +1 it has moved so far that it is really an interstitial beside a vacancy. Only the nearest neighbours are listed, so longer bonds may be left out. HSE06 often makes so wide a gap too narrow, by a few tenths of an eV or, in the widest, by over 2 eV, so levels may lie further from one edge or both than is given, and one just inside the true gap may be missed. The edges' error also passes into the formation energies of charged states, and of those with a shallow or localised carrier.", "Another form of this crystal is 3 meV per atom lower, so this one may be unstable to a distortion that this supercell can't hold."], "on_the_method": {"known_error": "This sort of defect wasn't checked systematically, but donors' levels deeper than 0.1 eV were 0.4 eV from measured ones on average, and anion vacancies' 0.6 eV; formation energies were 0.5 eV off for Schottky and Frenkel pairs, nearly all in halides, and a like calculation of neutral oxygen vacancies was 0.8 eV off."}}, "run_times": {"this_property": ["Our DFT code, r²SCAN single point (5 atoms, 72 k-points): 5 s on 4 vCPUs (AMD EPYC).", "Our DFT code, HSE06 single point with band energies (5 atoms, 72 k-points, bands at 2 k-points): 21 s on 16 vCPUs (AMD EPYC).", "Our DFT code, r²SCAN single point with band energies (5 atoms, 243 k-points, bands at 4 k-points): 7 s on 4 vCPUs (AMD EPYC).", "Our DFT code, r²SCAN DFPT Γ-point phonons, permittivity and Born charges with their ground state (5 atoms, 128 k-points, further k-points of its own for the field's response): 19 s on 16 vCPUs (AMD EPYC).", "pydefect, finite-size charge corrections, 20 runs: 2 to 3 s each on 4 vCPUs (AMD EPYC), summing to 45 s.", "Its runs, timed or not, include those on the perfect crystal, and any on an element, but not those behind its hull of competing phases."]}}